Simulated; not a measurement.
{"material": "amorphous Ta₅₂Ba₁₉Ti₁₇Nb₁₂ oxide", "nominal_atomic_percent": {"Ba": 6.07, "Nb": 3.83, "O": 68.05, "Ta": 16.61, "Ti": 5.43}, "how_its_cells_were_made": "The learned potential PET-MAD-S 1.6 cooled 6 melts of about 98 atoms (starting temperature 3800 to 4300 K) at 83 to 95 K/ps, with its pressure corrected to DFT's, to 45% of their starting temperature, and then to 300 K in a few ps. VASP, in r²SCAN+rVV10 without spin, then relaxed each glass's atoms and volume at 0 K. Springs kept the hot anions from pairing. So fast a quench leaves more disorder than a real glass has, and the composition may really crystallise or unmix.", "cell": "Number 3 of 6. One cell's values scatter about the glass's.", "atoms_in_the_cell": {"Ba": 6, "Nb": 4, "O": 66, "Ta": 16, "Ti": 5}, "structure": {"method": "A learned potential's quench, last relaxed in r²SCAN+rVV10 by our DFT code.", "cubic_cell_side_angstrom": 11.051, "positions_angstrom": {"Ba": [[10.3, 5.64, 7.54], [0.15, 1.76, 5.02], [5.79, 4.54, 9.22], [10.72, 7.86, 10.7], [6.69, 1.41, 1.33], [7.23, 6.5, 5.07]], "Nb": [[6.48, 0.73, 8.14], [2.28, 7.22, 1.86], [2.51, 10.62, 0.1], [2.76, 2.51, 2.3]], "O": [[1.49, 5.68, 9.17], [6.14, 1.8, 6.49], [1.64, 8.25, 8.4], [1.86, 8.74, 0.96], [4.03, 10.36, 5.76], [5.52, 9.41, 1.53], [7.35, 10.24, 3.32], [1.53, 0.06, 6.8], [6.19, 5.21, 2.8], [2.75, 1.11, 4.4], [10.59, 8.2, 6.4], [3.79, 5.03, 7.47], [9.56, 1.0, 10.39], [6.11, 1.73, 9.57], [9.07, 6.05, 1.06], [4.07, 7.13, 1.57], [5.62, 8.48, 4.73], [5.31, 0.56, 3.87], [5.32, 10.3, 8.13], [3.31, 0.74, 1.29], [0.91, 1.75, 2.37], [3.39, 9.51, 3.29], [10.43, 8.27, 2.45], [9.78, 10.84, 6.46], [2.59, 3.56, 0.81], [6.57, 3.77, 4.76], [4.13, 5.57, 4.69], [10.42, 4.41, 2.41], [0.84, 4.53, 4.95], [3.82, 1.38, 7.34], [9.59, 11.01, 2.28], [8.62, 9.17, 0.46], [7.95, 10.54, 8.7], [7.59, 4.44, 7.26], [1.47, 5.9, 0.78], [9.06, 2.39, 1.53], [10.4, 4.87, 10.19], [6.31, 8.59, 10.01], [2.16, 3.14, 9.33], [3.99, 7.85, 7.11], [1.81, 6.16, 6.51], [0.62, 10.83, 0.38], [2.35, 0.46, 9.52], [9.33, 3.93, 5.29], [2.69, 3.84, 3.6], [6.76, 7.98, 7.26], [9.22, 9.1, 4.44], [6.11, 6.4, 0.03], [7.52, 7.57, 2.54], [3.99, 6.85, 9.71], [0.05, 1.78, 8.08], [10.69, 10.04, 8.77], [0.63, 10.15, 3.95], [0.09, 2.93, 0.23], [8.31, 1.78, 7.67], [6.91, 10.41, 6.16], [8.88, 7.43, 8.93], [8.44, 1.5, 4.81], [7.55, 4.17, 0.52], [1.95, 3.07, 6.63], [9.93, 6.59, 4.56], [1.73, 8.78, 5.6], [4.73, 2.82, 2.48], [4.22, 3.16, 5.36], [1.44, 7.15, 3.58], [3.81, 9.43, 10.51]], "Ta": [[7.72, 3.04, 6.04], [7.19, 6.01, 1.43], [0.71, 9.4, 7.29], [5.25, 9.06, 6.62], [5.35, 9.75, 3.31], [8.75, 9.13, 2.26], [8.4, 10.7, 5.15], [2.69, 4.66, 5.7], [0.06, 8.28, 4.42], [9.51, 4.15, 0.76], [9.68, 0.63, 8.58], [4.39, 1.3, 5.47], [1.28, 4.31, 10.55], [10.54, 1.12, 1.16], [2.06, 1.71, 8.04], [2.89, 6.59, 8.17]], "Ti": [[10.4, 4.93, 4.14], [4.9, 8.04, 10.98], [7.62, 8.61, 8.8], [4.95, 4.17, 3.79], [2.36, 10.23, 4.58]]}}, "density": {"method": "The volume that VASP's r²SCAN+rVV10 gave after the learned potential's quench.", "known_error": "It was 4% from the measured density (root mean square) in 45 oxide glasses and dense films.", "g_per_cm3": 6.63}, "thermal_conductivity": {"method": "Calculated by the harmonic theory of Allen and Feldman, in r²SCAN+rVV10 without spin, by our plane-wave PAW DFT code. That relaxed the cell's atoms again at its volume, to 0.003 eV/Å, and found its force constants by perturbation theory, at 500 eV and Γ. They were interpolated to 4×4×4 wavevectors, with the long-ranged forces of the Born charges. A mode's diffusivity sums its couplings to the others by the heat flux, and we gave that sum's delta function a Gaussian's standard deviation of 1.1 meV, which is four spacings of the lower half of the modes. The modes have Bose–Einstein statistics, and the structure is frozen at every temperature. Anharmonicity, the long free paths of sound waves, any electrons' heat and a film's interfaces are left out.", "known_error": "It usually reads low, and it failed its check on films. For about 55 bulk oxide glasses at room temperature, it gave a median 0.8 of the measured value, and 0.65 to 1.1 for eight in ten. About a quarter of those were measured as diffusivities, which we multiplied by our own heat capacities. For 19 oxide and nitride films the median was 0.8 too, but that range was 0.5 to 1.6, and it predicted the changes between one laboratory's films no better than assuming none. In–Zn and In–Ga–Zn oxides read 0.45 to 0.75, and no oxide of Hf or Zr could be checked. Other temperatures are nearly unchecked, and the cold values can be much lower still, as Si₃N₄'s was at 100 K.", "cautions": ["Some of these results are doubtful; see the notes after them."], "at_300_k_w_per_m_k": 0.716, "along_x_y_and_z_at_300_k_w_per_m_k": [0.749, 0.719, 0.679], "by_temperature_w_per_m_k": {"100 K": 0.382, "150 K": 0.509, "200 K": 0.601, "250 K": 0.667, "300 K": 0.716, "400 K": 0.778, "500 K": 0.815, "600 K": 0.837}, "notes_on_the_results": {"cautions": ["In this cell, some interpolated modes away from Γ are imaginary, and are left out."]}}, "dielectric_response": {"method": "Perturbation theory in r²SCAN+rVV10 by our DFT code, on a shifted 2×2×2 mesh, with the ions' part from the harmonic modes at Γ. One soft mode can dominate that part in a cell.", "known_error": "These weren't themselves checked against measurements. In 356 oxide cells both constants were a median 2% above those of a method in VASP, whose static constant erred by about 25% against measured oxides. That one was 1.6 to 1.8 times too high for five of nine films with much La or Zr, and only 0.4 to 0.6 of the four highest measured constants, those of Nb₂O₅, SrTa₂O₆, LaLuO₃ and a bismuth borate.", "electronic_dielectric_constant": 4.41, "static_dielectric_constant": 27.0, "mean_born_charges_e": {"Ba": 2.9, "Nb": 5.62, "O": -2.51, "Ta": 6.28, "Ti": 5.06}}, "run_times": ["r²SCAN+rVV10 relaxation, perturbation theory with a field and Allen–Feldman sums in our DFT code (97 atoms): 732 s on 16 vCPUs (AMD EPYC)."]}